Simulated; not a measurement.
{"formula": "V4Zn2CN", "space_group": "P-3m1", "property": "electric field gradients and quadrupole couplings", "method": {"name": "r²SCAN", "program": "dft", "known_error": "In our tests on 74 crystals, none a known magnet or with a U, 83 quadrupole couplings lay typically 10% from the measured ones, but small ones can be far off, and in four salts with nearly degenerate d orbitals Fe's Mössbauer splittings were mostly 1.6 to 3 times too large."}, "notes": ["The gradients are for atoms at rest. Vzz is the tensor's principal value of largest size. A coupling is the size of eQVzz/h, for the isotope's tabulated quadrupole moment Q (Stone, IAEA, INDC(NDS)-0833, 2021). A site's number counts its element's sites in the structure's order.", "The gradients are those of the magnetic state, whose order, uneven filling of the orbitals or slight distortion can give a site a gradient or an asymmetry that the structure's symmetry forbids. Where it makes a site's atoms differ, the largest is given. An NQR line leaves out the hyperfine field of that order, which would split it."], "caution": "Some of these results are doubtful; see the notes after them.", "structure": {"cell": {"a": 2.887, "c": 12.966}, "sites": [["V", "2d", "1/3", "2/3", 0.0847], ["V", "2d", "1/3", "2/3", 0.4169], ["Zn", "2d", "1/3", "2/3", 0.7487], ["C", "1a", 0, 0, 0], ["N", "1b", 0, 0, 0.5]], "relaxed_in": "r²SCAN", "starting_structure": "a calculated one from the Open Quantum Materials Database"}, "values": {"sites": {"V1": {"Vzz_1e21_V_per_m2": 2.1, "asymmetry": 0.06, "Vzz_axis": "along c", "isotope": "51V", "quadrupole_coupling_size_MHz": 2.64, "highest_NQR_line_MHz": 0.566}, "V2": {"Vzz_1e21_V_per_m2": 0.21, "asymmetry": 0.43, "Vzz_axis": "at right angles to c", "isotope": "51V", "quadrupole_coupling_size_MHz": 0.266, "highest_NQR_line_MHz": 0.056}, "Zn": {"Vzz_1e21_V_per_m2": -7.2, "asymmetry": 0.02, "isotope": "67Zn", "quadrupole_coupling_size_MHz": 21.2, "highest_NQR_line_MHz": 6.37}, "C": {"Vzz_1e21_V_per_m2": 0.19, "asymmetry": 0.04}, "N": {"Vzz_1e21_V_per_m2": 0.2, "asymmetry": 0.48, "isotope": "14N", "quadrupole_coupling_size_MHz": 0.098, "highest_NQR_line_MHz": 0.085}}}, "ground_state": {"method": "r²SCAN", "program": "dft", "energy_above_hull_meV_per_atom": 55, "magnetic_order": "antiferromagnetic"}, "notes_on_the_results": {"notes": ["By Löwdin's projections, V1's d orbitals hold 3.97 electrons, and dxy + dx²−y² − (dxz + dyz)/2 − dz² is −0.02, with z along the axis of Vzz; V2's d orbitals hold 3.98 electrons, and dxy + dx²−y² − (dxz + dyz)/2 − dz² is +0.07, with z along the axis of Vzz. These counts move charge from anions to cations, so they compare only between sites with like neighbours, and to about 0.03 electron. A positive imbalance makes Vzz more positive, but uneven p orbitals, which aren't counted, often outweigh it.", "At Zn, C and N, a coarser mesh of k-points may change the gradient by up to a quarter, or by 0.04 × 10²¹ V/m² where it is small.", "The remaining notes are on the crystal's structure and ground state.", "DFT often gives a metal weak moments that the real one lacks, so this one's may not be real."]}, "run_times": {"this_property": ["r²SCAN single point with electric field gradients, 2 runs (16 atoms, spin-polarised): 43 s (440 k-points) and 99 s (968 k-points) on 16 vCPUs (AMD EPYC).", "r²SCAN single point (16 atoms, 486 k-points, spin-polarised): 54 s on 16 vCPUs (AMD EPYC).", "Together these used 52 vCPU-minutes."]}}